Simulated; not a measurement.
{"material": "amorphous La₃₂Zr₂₉Mg₂₁Hf₁₈ oxide", "nominal_atomic_percent": {"Hf": 6.84, "La": 12.17, "Mg": 7.98, "O": 61.98, "Zr": 11.03}, "how_its_cells_were_made": "The learned potential PET-MAD-S 1.6 cooled 6 melts of about 100 atoms (starting temperature 3900 to 4500 K) at 86 to 99 K/ps, with its pressure corrected to DFT's, to 45% of their starting temperature, and then to 300 K in a few ps. VASP, in r²SCAN+rVV10 without spin, then relaxed each glass's atoms and volume at 0 K. Springs kept the hot anions from pairing. So fast a quench leaves more disorder than a real glass has, and the composition may really crystallise or unmix.", "cell": "Number 3 of 6. One cell's values scatter about the glass's.", "atoms_in_the_cell": {"Hf": 7, "La": 12, "Mg": 8, "O": 62, "Zr": 11}, "structure": {"method": "A learned potential's quench, last relaxed in r²SCAN+rVV10 by our DFT code.", "cubic_cell_side_angstrom": 11.079, "positions_angstrom": {"Hf": [[5.92, 6.84, 5.32], [4.33, 6.17, 0.08], [6.05, 1.69, 6.25], [3.16, 1.01, 1.93], [0.54, 5.32, 10.31], [9.8, 4.35, 2.24], [8.5, 4.23, 5.47]], "La": [[9.34, 6.44, 8.05], [8.57, 9.67, 5.44], [5.46, 4.39, 8.11], [0.83, 3.47, 7.61], [2.56, 9.11, 10.45], [5.69, 3.91, 2.37], [6.0, 8.66, 2.12], [0.73, 9.84, 3.05], [0.82, 10.27, 7.46], [8.67, 1.03, 1.99], [6.11, 1.0, 10.41], [0.54, 1.13, 10.64]], "Mg": [[5.95, 0.49, 3.25], [3.2, 3.37, 10.99], [0.97, 6.59, 2.27], [3.48, 6.91, 3.21], [3.96, 0.38, 8.18], [2.63, 8.36, 5.49], [5.2, 9.76, 5.34], [8.87, 7.33, 2.93]], "O": [[4.39, 8.18, 4.52], [8.12, 1.86, 9.43], [2.33, 0.15, 9.2], [9.84, 2.74, 0.78], [1.59, 7.78, 3.73], [2.66, 8.52, 7.65], [7.18, 7.37, 3.83], [7.3, 5.64, 6.28], [0.56, 8.16, 1.15], [4.42, 3.0, 5.8], [1.57, 1.3, 6.36], [4.38, 1.8, 0.6], [7.42, 0.33, 6.91], [10.03, 0.2, 6.36], [1.85, 2.37, 1.16], [4.54, 6.86, 9.06], [4.08, 0.11, 3.52], [7.44, 5.16, 9.51], [0.29, 9.46, 9.72], [6.1, 5.91, 1.14], [9.92, 0.29, 3.78], [6.19, 8.48, 6.64], [0.68, 5.91, 8.33], [3.62, 2.72, 3.23], [1.53, 9.94, 5.26], [2.22, 5.4, 3.56], [6.58, 10.94, 1.48], [10.06, 10.69, 0.84], [10.33, 6.06, 3.24], [10.05, 5.41, 5.91], [2.27, 6.53, 10.25], [6.53, 1.97, 4.29], [7.81, 8.0, 9.14], [3.52, 4.77, 1.35], [2.13, 10.64, 1.05], [6.7, 10.09, 4.16], [8.19, 4.15, 3.52], [5.26, 1.91, 8.27], [5.01, 10.12, 9.25], [7.47, 3.05, 6.86], [7.13, 2.69, 0.78], [8.63, 5.16, 0.86], [4.46, 6.11, 6.59], [4.85, 5.51, 4.09], [4.45, 0.27, 6.22], [10.83, 3.03, 3.4], [10.04, 4.25, 9.3], [8.39, 8.11, 1.19], [1.5, 3.59, 9.91], [1.6, 1.12, 3.55], [4.62, 4.39, 10.14], [9.9, 2.78, 6.1], [1.81, 3.33, 5.03], [1.9, 6.49, 5.97], [5.9, 7.93, 10.84], [2.9, 4.48, 7.49], [10.0, 8.49, 4.0], [9.96, 6.81, 10.35], [10.74, 1.44, 8.55], [10.3, 8.09, 6.61], [0.57, 4.91, 1.31], [3.78, 7.71, 1.43]], "Zr": [[5.85, 8.4, 8.74], [8.47, 3.58, 10.49], [8.96, 1.54, 7.55], [11.08, 1.51, 4.89], [0.01, 7.02, 5.08], [3.27, 4.8, 5.38], [1.76, 3.61, 2.81], [7.61, 6.7, 10.93], [3.12, 1.49, 5.02], [2.65, 6.52, 8.01], [10.17, 8.75, 0.05]]}}, "density": {"method": "The volume that VASP's r²SCAN+rVV10 gave after the learned potential's quench.", "known_error": "It was 4% from the measured density (root mean square) in 45 oxide glasses and dense films.", "g_per_cm3": 6.23}, "thermal_conductivity": {"method": "Calculated by the harmonic theory of Allen and Feldman, in r²SCAN+rVV10 without spin, by our plane-wave PAW DFT code. That relaxed the cell's atoms again at its volume, to 0.003 eV/Å, and found its force constants by perturbation theory, at 500 eV and Γ. They were interpolated to 4×4×4 wavevectors, with the long-ranged forces of the Born charges. A mode's diffusivity sums its couplings to the others by the heat flux, and we gave that sum's delta function a Gaussian's standard deviation of 1.1 meV, which is four spacings of the lower half of the modes. The modes have Bose–Einstein statistics, and the structure is frozen at every temperature. Anharmonicity, the long free paths of sound waves, any electrons' heat and a film's interfaces are left out.", "known_error": "It usually reads low, and it failed its check on films. For about 55 bulk oxide glasses at room temperature, it gave a median 0.8 of the measured value, and 0.65 to 1.1 for eight in ten. About a quarter of those were measured as diffusivities, which we multiplied by our own heat capacities. For 19 oxide and nitride films the median was 0.8 too, but that range was 0.5 to 1.6, and it predicted the changes between one laboratory's films no better than assuming none. In–Zn and In–Ga–Zn oxides read 0.45 to 0.75, and no oxide of Hf or Zr could be checked. Other temperatures are nearly unchecked, and the cold values can be much lower still, as Si₃N₄'s was at 100 K.", "at_300_k_w_per_m_k": 0.812, "along_x_y_and_z_at_300_k_w_per_m_k": [0.788, 0.767, 0.88], "by_temperature_w_per_m_k": {"100 K": 0.392, "150 K": 0.555, "200 K": 0.674, "250 K": 0.755, "300 K": 0.812, "400 K": 0.88, "500 K": 0.916, "600 K": 0.938}}, "dielectric_response": {"method": "Perturbation theory in r²SCAN+rVV10 by our DFT code, on a shifted 2×2×2 mesh, with the ions' part from the harmonic modes at Γ. One soft mode can dominate that part in a cell.", "known_error": "These weren't themselves checked against measurements. In 356 oxide cells both constants were a median 2% above those of a method in VASP, whose static constant erred by about 25% against measured oxides. That one was 1.6 to 1.8 times too high for five of nine films with much La or Zr, and only 0.4 to 0.6 of the four highest measured constants, those of Nb₂O₅, SrTa₂O₆, LaLuO₃ and a bismuth borate.", "electronic_dielectric_constant": 4.2, "static_dielectric_constant": 20.4, "mean_born_charges_e": {"Hf": 4.86, "La": 4.17, "Mg": 2.06, "O": -2.47, "Zr": 4.81}}, "run_times": ["r²SCAN+rVV10 relaxation, perturbation theory with a field and Allen–Feldman sums in our DFT code (100 atoms): 729 s on 16 vCPUs (AMD EPYC)."]}